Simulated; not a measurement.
{"formula": "K4AgAuP2", "space_group": "C2/m", "property": "band gap", "method": {"name": "HSE06, without phonons or spin–orbit coupling, but for the values that name the coupling", "program": "dft", "known_error": "In our tests on 80 compounds of Cu or Ag, HSE06 missed the measured gap by 0.35 eV on average, and was usually too narrow."}, "notes": ["The change that spin–orbit coupling makes to the gap is from HSE06 made self-consistent with it.", "Coordinates of k are in the reciprocal axes of the conventional cell."], "values": {"band_gap_eV": 1.65, "gap_type": "indirect", "valence_top_at": "zone-boundary point k = (0, 1, 0)", "conduction_bottom_at": "Γ", "least_direct_gap_eV": 1.71, "least_direct_gap_at": "Γ", "band_gap_with_spin_orbit_eV": 1.6, "least_direct_gap_with_spin_orbit_eV": 1.66}, "structure": {"cell": {"a": 7.563, "b": 9.7, "c": 5.938, "beta": 90.58}, "sites": [["K", "8j", 0.1422, 0.3289, 0.7467], ["Ag", "2a", 0, 0, 0], ["Au", "2c", 0, 0, 0.5], ["P", "4i", 0.2536, 0, 0.7484]], "relaxed_in": "r²SCAN+rVV10", "starting_structure": "a calculated one from the Open Quantum Materials Database"}, "ground_state": {"method": "r²SCAN+rVV10", "program": "dft", "energy_above_hull_meV_per_atom": 0, "band_gap_eV": 1.27, "band_gap_with_spin_orbit_eV": 1.21, "magnetic_order": "none"}, "run_times": {"this_property": ["HSE06 single point with band energies, 2 runs (8 atoms): 8 s (3×3×3 k-mesh, bands at 1 k-point) and 25 s (80 k-points, bands at 2 k-points) on 16 vCPUs (Intel Xeon).", "HSE06+SOC single point with band energies (8 atoms, 3×3×3 k-mesh, bands at 1 k-point): 44 s on 16 vCPUs (Intel Xeon).", "Together these used 21 vCPU-minutes."]}}